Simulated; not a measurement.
{"formula": "Cu3Al", "space_group": "I4/mmm", "property": "surface energy and work function", "of": {"face": "(1 0 1)", "termination": "half a plane of Cu, with Cu at 0.81 Å and Al at 1.62 Å beneath it as cut"}, "method": {"name": "r²SCAN on a slab", "program": "dft", "known_error": "In our r²SCAN tests, work functions were 0.2 eV too low on average and up to 0.7 (37 faces of 16 crystals), and five elements' mean surface energies within 21% of measurement; compounds' are untested."}, "notes": ["The surface stress is rough: in our test on one face of a metal, it went from 0.8 to 1.9 N/m with the mesh and the thickness.", "The cut leaves half of one plane on each side, and a face that ends in a whole plane can have very different values.", "The cut breaks 40.4 Cu–Cu (2.56 to 2.58 Å) and 27.0 Cu–Al (2.56 to 2.58 Å) bonds per nm², for the two new faces together.", "The slab is bare and stoichiometric. A learned potential (PET-OMat) chose its cut and starting positions, from which r²SCAN relaxed it. A reconstruction may have been missed, and no other thickness was tried."], "values": {"surface_energy_J_per_m2": 1.88, "work_function_eV": 4.31, "tensile_surface_stress_averaged_over_directions_N_per_m": 0.5, "outer_atoms_move_out_from_slab_middle_A": {"Cu": -0.25}}, "structure": {"cell": {"a": 3.622, "c": 7.348}, "sites": [["Cu", "2a", 0, 0, 0], ["Cu", "4d", 0, 0.5, 0.25], ["Al", "2b", 0, 0, 0.5]], "relaxed_in": "r²SCAN", "starting_structure": "a calculated one from the Alexandria database", "slab": {"atoms": 40, "thickness_A": 16.2, "surface_cell": {"a": 4.48, "b": 6.8, "gamma": 103.2}}}, "ground_state": {"method": "r²SCAN", "program": "dft", "energy_above_hull_meV_per_atom": 2, "magnetic_order": "none"}, "notes_on_the_results": {"notes": ["Another cut of this face gives 1.89 J/m², as the mean of its two sides."]}, "run_times": {"this_property": ["The learned potential PET-OMat, first guess at the structure, which DFT may not use (4 atoms): 9 s on 4 vCPUs (AMD EPYC).", "The learned potential PET-OMat, screening and relaxations of candidate slabs, 3 runs (at most 112 atoms): from 26 s (1 face) to 1.9 min (13 faces) on 16 vCPUs, summing to 2.8 min.", "r²SCAN relaxation in a fixed cell, 4 runs (cell with vacuum, 4 steps): from 13 s (16 atoms, 100 k-points) to 72 s (40 atoms, 54 k-points) on 16 vCPUs (AMD EPYC), summing to 2.5 min.", "r²SCAN single point, 4 runs: from 28 s (8 atoms, 2,080 k-points) to 70 s (40 atoms, 104 k-points, cell with vacuum) on 16 vCPUs (AMD EPYC), summing to 2.9 min.", "r²SCAN single point, 4 runs: from 30 s (4 atoms, 4,050 k-points) to 57 s (4 atoms, 4,433 k-points) on 4 vCPUs (AMD EPYC), summing to 2.7 min.", "Together these used 2.4 vCPU-hours.", "These runs were for 4 cuts of its faces together."]}}